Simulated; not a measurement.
{"formula": "Sr3IO6", "space_group": "R-3", "property": "Bader charges", "method": {"name": "r²SCAN, with Bader's analysis of the density", "program": "our DFT code", "known_error": "In our tests on over 100 crystals, our DFT code's and VASP's mean charges of an element differed by 0.01 e in the median, and by about 0.3 e at most, in perchlorates, where our DFT code's match a calculation with all the electrons."}, "notes": ["Sites are numbered by element in the order of the structure's list, and are given only where an element's atoms differ by 0.05 e or more.", "A Bader charge is not an oxidation state: in a salt it's usually smaller, and in an alloy it also counts how the atoms share the space.", "Our own script averages the atoms' charges, and gives any maximum of the density on a bond between two like atoms of a non-metal or metalloid to those atoms.", "The values leave out spin–orbit coupling.", "The remaining notes are on the crystal's structure and ground state.", "The gap in r²SCAN is typically 20 to 30% too narrow, by our tests."], "structure": {"cell": {"a": 9.966, "c": 11.683}, "sites": [["Sr", "18f", 0.0397, 0.2737, 0.2093], ["I", "3a", 0, 0, 0], ["I", "3b", 0, 0, 0.5], ["O", "18f", 0.0244, 0.1645, 0.9046], ["O", "18f", 0.0275, 0.195, 0.4059]], "relaxed_in": "r²SCAN", "starting_structure": "a calculated one from the Alexandria database"}, "values": {"mean_charges_e": {"Sr": 1.61, "I": 3.05, "O": -1.31}, "charges_of_unlike_sites_e": {"I1": 3.62, "I2": 2.49}, "mean_basin_volumes_Å3": {"Sr": 17.9, "I": 11.2, "O": 17.1}}, "ground_state": {"method": "r²SCAN", "program": "our DFT code", "energy_above_hull_meV_per_atom": 96, "magnetic_order": "none"}, "run_times": {"this_property": ["Our DFT code, r²SCAN single point with Bader charges (20 atoms, 128 k-points): 7 s on 16 vCPUs (Intel Xeon)."]}}